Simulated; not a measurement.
{"fragment": "Mo(NH3)Br3", "formula": "MoH3NBr3", "face": "β-Mo₂N(001)", "about": "Part of a network of reactions for the thermal atomic layer deposition of Mo2N on itself. The slab was cut from the crystal at rev-vdW-DF2's lattice (a = 4.244, c = 7.987 Å), and is 10.3 Å thick, with its lowest 67% of atoms held and Mo and N outermost. In rev-vdW-DF2 it had the lowest surface energy of 12 endings with the film's own formula, of 8 low-index faces that aren't polar, each in its smallest cell. In rev-vdW-DF2's tests of this slab with Cl, CO and an adatom, a finer k-mesh than the energies' moved an energy of adsorption by up to 0.03 eV (1.3%), a wider cell (where the site was the same) by 0.01 eV (0.4%), and more held layers by 0.01 eV (0.6%), where the percentages are of those energies' mean size. In rev-vdW-DF2 3.5% of the bulk crystal's phonon modes are imaginary, down to 125i cm⁻¹, so it may distort, though this slab didn't. By that functional's static energies this ending would take up more N wherever the film is stable, so a lone fragment here binds to a face that would probably be partly covered. Vibrations are taken on a rigid slab, so by the reduced mass the stretch of a bond to one of its N, other than H's, can be a quarter or more too low. The film is taken to be this form of the crystal, though it may grow in another, or be amorphous.", "method": "Plane-wave PAW DFT. rev-vdW-DF2 made the structures and vibrations, from starts that learned potentials proposed, and r²SCAN+rVV10, optB88-vdW and RPBE are single points on those structures. optB88-vdW is close kin to rev-vdW-DF2, so their agreement shows little, and RPBE has no dispersion, so it binds large fragments too weakly. A star marks what is adsorbed. Each fragment is alone in its cell on a clean face, where a film that grows is crowded and rough. Energies are electronic, with no zero-point energy unless they say so. The slab is Mo72N36, with its lowest 72 atoms held, in a cell of 1.08 nm² by 27.5 Å, with a dipole correction. Its k-mesh is 2×2 shifted for structures and 3×3 shifted for energies, which are extrapolated from a Gaussian smearing of 0.2 eV. Each energy had a search for lower electronic states. rev-vdW-DF2's also tested for a magnet, and the other methods have spin only where it found one. Free molecules and solids were relaxed in rev-vdW-DF2 too, in cells and meshes of their own, and each method has one cutoff for them and the slab. Atoms count as bonded within 1.22 times the sum of their covalent radii plus 0.1 Å, and hollows of different stacking aren't told apart. Wavenumbers are with the slab held still, so by the reduced mass the stretch of a bond to one of its atoms is too low, by up to about half where that atom is much the lighter.", "search": "The learned potential PET-MAD relaxed 112 starts, which were made by docking it at random sites. It then tried 96 changes to the lowest. Another learned potential relaxed 144 more starts. DFT relaxed 4 of the proposed structures.", "known_errors": ["Against 9 binding energies of H, O and small molecules on Ru, Rh and Ir, derived from measurements, the mean absolute error was 0.33 eV (29% of the mean size) in rev-vdW-DF2, 0.49 (43%) in r²SCAN+rVV10, 0.33 (29%) in optB88-vdW and 0.29 (25%) in RPBE. In rev-vdW-DF2, all of them were too strong. RPBE's error is mostly that of NH₃ and two alkanes, which it binds too weakly or not at all. In rev-vdW-DF2, 7 differences between them of over 0.2 eV (0.61 on average) were 25% off, and 100% had the right sign. So rev-vdW-DF2 missed our pass mark (0.2 eV and 25%, with differences under 50% off and 85% right in sign). Trends between faces are barely tested. No measured case had a halogen, a precursor or a large ligand, or was on Mo or a compound.", "In all 26 whole reactions that were checked against tabulated enthalpies (of metal halides, carbonyls and RuO₄), all four methods put the way from the gaseous precursor to the film too far uphill, by a mean 1.6 to 1.9 eV a molecule (47% to 57% of the mean size). Their spread doesn't show this error, and how it's shared among the steps is unknown.", "A random 75 early fragments were searched again, about three times as hard and from another seed. In rev-vdW-DF2 that found a state over 0.1 eV lower (3% of a mean formation energy) in 6 of them, by at most 0.8 eV. The larger ones among them had had about 50 to 65 starts on PET-MAD, where later ones have 112."], "first_starts_that_became_something_else_on_PET-MAD": {"Mo(NH3)Br2* + Br*": 81, "Mo(NH3)Br* + 2 Br*": 7}, "formation_energy_eV": {"reaction": "Mo(solid) + 3 HBr(g) + NH3(g) → Mo(NH3)Br3* + 1.5 H2(g)", "rev-vdW-DF2": -5.55, "r²SCAN+rVV10": -6.42, "optB88-vdW": -5.96, "RPBE": -3.71, "range": "2.71 eV, 50% of their mean size (0.87 eV without RPBE)", "signs": "agree"}, "in_rev-vdW-DF2": {"bonded": "Mo to 1 Mo; Br to 1 Mo (×3)", "bonds_to_the_slab_Å": {"Mo1–Mo(s)": [2.22], "Br2–Mo(s)": [2.7], "Br3–Mo(s)": [2.65], "Br4–Mo(s)": [2.69]}, "own_bonds_Å": {"Mo1–Br2": 2.64, "Mo1–Br3": 2.6, "Mo1–Br4": 2.62, "Mo1–N5": 2.23, "N5–H6": 1.03, "N5–H7": 1.03, "N5–H8": 1.03}, "bader_charge_e": -0.63, "bader_charges_e": {"Mo1": 0.94, "Br2": -0.55, "Br3": -0.54, "Br4": -0.54, "N5": -1.06, "H6": 0.37, "H7": 0.38, "H8": 0.38}, "work_function_eV": {"clean": 4.15, "with_it": 3.85}, "d_band_centre_of_the_bonded_atoms_when_clean_eV": -0.32, "moment_of_the_cell_μB": 0.92, "largest_move_of_a_slab_atom_Å": 0.29, "wavenumbers_cm-1": "32 43 52 69 89 123 124 129 134 138 148 189 195 207 233 390 595 623 1198 1569 1575 3216 3342 3395", "poses_and_their_eV_above_it_on_the_structures_mesh": [["Mo to 1 Mo; Br to 1 Mo (×3)", 0.0], ["Mo to 4 Mo; Br to 1 Mo (×3); N to 1 Mo", 0.28]], "structure_Å": "Mo1 0.00 0.00 2.10; Br2 -0.16 -2.61 2.45; Br3 2.58 -0.11 2.42; Br4 -0.08 2.60 2.44; N5 -2.07 0.10 2.91; H6 -2.64 0.80 2.40; H7 -2.56 -0.80 2.84; H8 -2.08 0.39 3.90; Mo(s) -0.26 -0.03 -0.10; Mo(s) -0.31 -3.04 -0.22; Mo(s) 2.78 0.04 -0.23; Mo(s) -0.21 2.97 -0.22"}, "doubts": ["Some of these results are doubtful; see the notes after them."], "notes_on_the_results": {"doubts": ["It has a moment in r²SCAN+rVV10 that differs from rev-vdW-DF2's by over 2 μB, so that energy may include the slab's own magnetism.", "In DFT 2 of its 4 starts didn't stay whole, and the lowest of those became Mo(NH3)Br2* + Br*, so this minimum may be a high and short-lived one, whose energy is no guide to how strongly the face binds it."]}, "run_times": ["a search for a fragment's poses with the learned potential PET-MAD (116 atoms): 1,261 s on 16 vCPUs (Intel Xeon).", "relaxations with a learned potential, and not DFT (116 atoms): 19 s on one shared H100.", "rev-vdW-DF2 relaxation of a slab, 5 runs (108 to 116 atoms): 56 to 415 s each on 16 vCPUs (AMD EPYC, Intel Xeon).", "rev-vdW-DF2 single point on a slab, with a search for lower electronic states, 2 runs (108 atoms): 31 to 1,487 s each on 16 vCPUs (AMD EPYC, Intel Xeon).", "r²SCAN+rVV10 single point on a slab, with a search for lower electronic states (108 atoms): 227 s on 16 vCPUs (AMD EPYC).", "optB88-vdW single point on a slab, with a search for lower electronic states (108 atoms): 95 s on 16 vCPUs (Intel Xeon).", "RPBE single point on a slab, with a search for lower electronic states (108 atoms): 122 s on 16 vCPUs (Intel Xeon).", "rev-vdW-DF2 single point on a slab, with a search for lower electronic states (116 atoms): 240 s on 32 vCPUs (AMD EPYC).", "rev-vdW-DF2 force constants of an adsorbate by finite differences in the DFT code, 2 runs (116 atoms): 1,226 to 1,338 s each on 16 vCPUs (AMD EPYC, Intel Xeon).", "r²SCAN+rVV10 single point on a slab, with a search for lower electronic states (116 atoms): 602 s on 32 vCPUs (AMD EPYC).", "optB88-vdW single point on a slab, with a search for lower electronic states (116 atoms): 380 s on 32 vCPUs (Intel Xeon).", "RPBE single point on a slab, with a search for lower electronic states (116 atoms): 377 s on 32 vCPUs (AMD EPYC)."]}